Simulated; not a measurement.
{"formula": "Pb3(PO4)2", "space_group": "C2/c", "property": "relaxed structure and formation energy", "method": {"name": "r²SCAN", "program": "dft", "known_error": "On oxides and halides in our tests, it missed measured formation enthalpies by 0.07 eV per atom and volumes by 1% on average. Its competing phases and elements may have used any of our builds. Put on one zero, their energies agreed within 0.13 meV per atom in nine of ten, but about one magnetic run in fifty ended in another state."}, "notes": ["A learned potential took the relaxation's first steps, and DFT finished it. No distortion of lower symmetry was looked for, except any that an order of spins or orbitals brings, so the crystal may be unstable against one.", "The values with spin–orbit coupling rest on a further run, with no atom moved. All the others leave it out. In our tests on four compounds of Pb, formation energies lay 0.12 eV per atom below measured enthalpies on average without the coupling, and 0.03 below with it.", "The hull is built from a list of measured and predicted phases of these elements, in the same method. Most of those were relaxed by a learned potential and then loosely by DFT, which in a few left the potential's cell as it was.", "Without spin–orbit coupling, which lowers free atoms of Tl, Pb, Bi and Po, the cohesive energy is too high.", "A label such as Pb1 counts that element's sites, in the structure's order.", "The formation energy is relative to fcc Pb, black P (measured enthalpies usually start from red P or else from white P, which lies higher) and O₂ molecules.", "The gap in r²SCAN is typically 20 to 30% too narrow, by our tests.", "With spin–orbit coupling a gap in r²SCAN is usually too narrow, so it needn't be nearer the real one than the gap without."], "structure": {"cell": {"a": 11.008, "b": 8.802, "c": 8.897, "beta": 113.11}, "sites": [["Pb", "4e", 0, 0.0869, 0.25], ["Pb", "8f", 0.1474, 0.4538, 0.9389], ["P", "8f", 0.2133, 0.2017, 0.6994], ["O", "8f", 0.134, 0.3022, 0.2374], ["O", "8f", 0.1589, 0.0817, 0.5612], ["O", "8f", 0.1579, 0.3609, 0.6429], ["O", "8f", 0.1734, 0.157, 0.8429]], "relaxed_in": "r²SCAN", "before_relaxation": {"source": "a measured one from the Crystallography Open Database", "space_group": "C2/c", "cell": {"a": 10.905, "b": 8.78, "c": 8.88, "beta": 113}, "sites": [["Pb", "4e", 0, 0.086, 0.25], ["Pb", "8f", 0.1461, 0.453, 0.94], ["P", "8f", 0.213, 0.202, 0.699], ["O", "8f", 0.132, 0.299, 0.235], ["O", "8f", 0.157, 0.082, 0.557], ["O", "8f", 0.159, 0.36, 0.644], ["O", "8f", 0.17, 0.161, 0.843]]}}, "values": {"formation_energy_eV_per_atom": -2.068, "energy_above_hull_meV_per_atom": 0, "cohesive_energy_eV_per_atom": 4.99, "band_gap_eV": 3.86, "gap_is_direct": true, "least_direct_gap_eV": 3.86, "density_g_per_cm3": 6.8, "volume_Å3_per_atom": 15.25, "magnetic_order": "none", "formation_energy_with_spin_orbit_eV_per_atom": -1.988, "band_gap_with_spin_orbit_eV": 3.57, "least_direct_gap_with_spin_orbit_eV": 3.57, "dimensions_of_bonding": 3, "is_polar": false, "nearest_neighbours_Å": {"P–O": 1.53, "Pb–O": 2.37}, "neighbours": {"Pb1": "6 O (2 at 2.43, 2 at 2.63 and 2 at 2.77 Å) [2 more O at 3.22 Å]", "Pb2": "6 O (3 at 2.37 to 2.41 and 3 at 2.76 to 2.80 Å) [1 more O at 3.03 Å]", "P": "4 O (1 at 1.53, 2 at 1.55 and 1 at 1.56 Å)", "O1 and O3": "1 P at 1.53 to 1.55 Å and 2 Pb (1 at 2.41 to 2.43 and 1 at 2.76 to 2.80 Å)", "O2": "1 P at 1.55 Å and 2 Pb at 2.41 and 2.63 Å", "O4": "1 P at 1.56 Å and 3 Pb (1 at 2.37, 1 at 2.77 and 1 at 2.80 Å)"}, "shortest_distances_of_other_pairs_Å": {"Pb–Pb": 3.64}, "lowest_mixture_of_other_formulas": [{"formula": "Pb10O(PO4)6", "space_group": "P3", "share_of_atoms": 0.788, "formation_energy_eV_per_atom": -2.026, "structure_is_from": "the Materials Project"}, {"formula": "Pb2P2O7", "space_group": "P-1", "share_of_atoms": 0.211, "formation_energy_eV_per_atom": -2.141, "structure_is_from": "the Materials Project"}], "energy_above_that_mixture_meV_per_atom": -18}, "measured": ["Measured at an unlisted temperature: a = 10.905 Å, b = 8.780 Å, c = 8.880 Å and β = 113.00° (Zhurnal Neorganicheskoi Khimii 45, 1448, 2000; COD 1525665). The relaxed volume is 1.3% larger. In the measured cell, the relaxed fractional coordinates put every atom within 0.06 Å of its measured place.", "Measured: density 7.43 g/cm³ (low-temperature monoclinic, single crystal, X-ray density).", "Measured: density 7.38 g/cm³ (low-temperature monoclinic, single crystal, directly measured density).", "Measured: formation enthalpy -2.069 eV/atom (single crystal, 298 K).", "Measured: formation enthalpy -2594 kJ/mol (298.15 K).", "Measured: formation enthalpy -620.3 kcal/mol (single crystal, 298 K).", "Measured: volume 13.93 Å³/atom (diffraction).", "Measured: volume 13.72 Å³/atom (diffraction).", "Measured: volume 13.91 Å³/atom (298 K, diffraction)."], "notes_on_the_results": {"notes": ["Through its 6 O, Pb1 shares edges with 2 Pb, and corners with 4 Pb (Pb–O–Pb 117 to 132°) and 6 P. Through its 6 O, Pb2 shares edges with 2 Pb and 2 P, and corners with 4 Pb (Pb–O–Pb 117 to 132°) and 2 P. Through its 4 O, P shares edges with 2 Pb, and corners with 5 Pb.", "Another structure of this formula, a measured one (COD 2102242) in space group C2/c too, lies 4 meV per atom above the crystal, which counts as a tie, and its volume is about 6% smaller.", "The relaxed crystal is itself among the listed phases, one from the Materials Project, and the Materials Project or the COD lists a sample in its space group.", "No moments survive from a start with parallel spins.", "The band gap is direct, at the zone-boundary point k = (1, 0, 0). Here k is in the reciprocal axes of the conventional cell."]}, "run_times": {"relaxation_and_ground_state": ["r²SCAN single point, 2 runs (26 atoms): 14 s (30 k-points, spin-polarised) and 18 s (147 k-points) on 16 vCPUs (AMD EPYC).", "r²SCAN single point (26 atoms, 18 k-points): 10 s on 4 vCPUs (AMD EPYC).", "r²SCAN relaxation (26 atoms, 30 k-points, 6 steps): 12 s on 16 vCPUs (AMD EPYC).", "r²SCAN single point with band energies (26 atoms, 30 k-points, bands at 74 k-points): 15 s on 16 vCPUs (AMD EPYC).", "r²SCAN single point with band energies (26 atoms, 30 k-points, bands at 5 k-points): 13 s on 4 vCPUs (AMD EPYC).", "r²SCAN+SOC single point with band energies, 2 runs (26 atoms, 18 k-points): 18 s (bands at 11 k-points) and 20 s (with a search for the band edges over many further k-points) on 16 vCPUs (AMD EPYC).", "Together these used 27 vCPU-minutes."]}}